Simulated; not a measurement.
{"formula": "ZnSiO3", "space_group": "R-3", "property": "Seebeck coefficient against doping and temperature", "of": {"carriers": "holes"}, "method": {"name": "Boltzmann equation at a constant relaxation time, on r²SCAN's bands with spin–orbit coupling", "program": "The DFT code and BoltzTraP2 26.3.1"}, "notes": ["BoltzTraP2 interpolated the bands from 395 k-points that symmetry leaves distinct, and misses further points near the edges by about 2 meV.", "Each mass is that of one parabolic band with as many holes and the same conductivity or Seebeck coefficient.", "The values without an axis are for grains of all orientations side by side.", "While one sign of carrier conducts, the coefficient depends on how the relaxation time changes with energy, and not on its length. The second set of values has scattering in proportion to the density of states, which in doped crystals missed measurements by more, nearly always falling short, and sometimes had the wrong sign.", "Doping only moves the Fermi level in the static crystal's bands, which is crude at 10²¹ per cm³. Phonon drag and polarons are left out, and whether the crystal can be so doped or so heated isn't calculated.", "The remaining notes are on the crystal's structure and ground state.", "The gap in r²SCAN is typically 20 to 30% too narrow, by our tests."], "caution": "Some of these results are doubtful; see the notes after them.", "structure": {"cell": {"a": 4.748, "c": 13.774}, "sites": [["Zn", "6c", 0, 0, 0.132], ["Si", "6c", 0, 0, 0.3397], ["O", "18f", 0.0091, 0.3816, 0.9281]], "relaxed_in": "r²SCAN", "starting_structure": "a calculated one from the Open Quantum Materials Database"}, "values": {"net_doping_per_cm3": [1e+18, 1e+19, 1e+20, 1e+21], "seebeck_coefficient_microvolt_per_K": {"300 K": [813, 615, 417, 228], "600 K": [886, 687, 489, 292], "900 K": [919, 721, 522, 324]}, "seebeck_coefficient_with_scattering_by_density_of_states_microvolt_per_K": {"300 K": [750, 552, 356, 176], "600 K": [859, 660, 463, 270], "900 K": [906, 707, 509, 313]}, "seebeck_coefficient_by_axis_microvolt_per_K": {"a": {"300 K": [809, 611, 414, 226], "600 K": [888, 690, 491, 294], "900 K": [920, 721, 523, 325]}, "c": {"300 K": [816, 618, 420, 230], "600 K": [884, 685, 487, 289], "900 K": [918, 720, 522, 324]}}, "conductivity_over_relaxation_time_1e18_per_ohm_m_s": {"300 K": [0.0082, 0.082, 0.82, 7.8], "600 K": [0.0068, 0.068, 0.68, 6.7], "900 K": [0.006, 0.06, 0.6, 5.9]}, "conductivity_over_relaxation_time_by_axis_1e18_per_ohm_m_s": {"a": {"300 K": [0.0056, 0.056, 0.55, 5.2], "600 K": [0.0046, 0.046, 0.46, 4.5], "900 K": [0.0041, 0.041, 0.41, 4.0]}, "c": {"300 K": [0.014, 0.14, 1.4, 13], "600 K": [0.011, 0.11, 1.1, 11], "900 K": [0.0098, 0.098, 0.98, 9.7]}}, "fermi_level_below_the_valence_band_top_eV": {"300 K": [-0.18, -0.12, -0.06, 0.0], "600 K": [-0.42, -0.3, -0.18, -0.06], "900 K": [-0.67, -0.49, -0.32, -0.13]}, "conductivity_mass_in_electron_masses": {"300 K": [3.4, 3.4, 3.4, 3.6], "600 K": [4.1, 4.1, 4.1, 4.2], "900 K": [4.7, 4.7, 4.7, 4.8]}, "seebeck_mass_in_electron_masses": {"300 K": [12, 12, 12, 12], "600 K": [10, 10, 10, 10], "900 K": [9.0, 9.0, 9.0, 8.9]}, "highest_power_factor_over_relaxation_time_1e10_W_per_m_K2_s": {"300 K": 41, "600 K": 57, "900 K": 62}, "doping_at_that_power_factor_per_cm3": {"300 K": 1e+21, "600 K": 1e+21, "900 K": 1e+21}, "seebeck_coefficient_at_that_power_factor_microvolt_per_K": {"300 K": 228, "600 K": 292, "900 K": 324}, "gap_of_these_bands_eV": 4.72}, "ground_state": {"method": "r²SCAN", "program": "dft", "energy_above_hull_meV_per_atom": 115, "magnetic_order": "none"}, "notes_on_the_results": {"notes": ["The bands have a gap of 4.72 eV, against a gap of 4.72 eV without spin–orbit coupling.", "Within 0.3 eV of their top, the valence bands have maxima at a point near k = (0.18, 0.07, 0.23) (one valley), at a point near k = (0, 0, 0.56) (2 valleys, 0.10 eV lower) and at Γ (one valley, 0.29 eV lower). Here k is in the reciprocal axes of the conventional cell. Valleys with a barrier of under 15 meV between them count as one.", "The highest power factor is sought among the dopings of 10¹⁷ to 10²¹ per cm³ that give the coefficient the carriers' own sign, and leave the Fermi level within 0.5 eV of the gap. At 300, 600 and 900 K it is still rising at one of those limits.", "The remaining notes are on the crystal's structure and ground state.", "Another structure of this formula, a measured one (COD 2106565) in space group C2/c, lies 88 meV per atom below the crystal."], "on_the_method": {"known_error": "In our only tests with gaps over 1 eV in r²SCAN, on three oxides and TiCoSb, whose gaps reach 2.2 eV, it fell short of all 14 measured coefficients, typically by a third."}}, "run_times": {"this_property": ["r²SCAN+SOC single point with band energies, 3 runs (10 atoms, 100 k-points): from 8 s (bands at 78 k-points) to 21 s (bands at 297 k-points) on 16 vCPUs (AMD EPYC), summing to 39 s.", "BoltzTraP2, band interpolation and Boltzmann transport (10 atoms, 8 bands, 395 irreducible k-points): 8 s on 4 vCPUs (Intel Xeon).", "BoltzTraP2, band interpolation and search for valleys (10 atoms, 8 bands, 395 irreducible k-points): 5 s on 4 vCPUs (Intel Xeon).", "Together these used 11 vCPU-minutes."]}}